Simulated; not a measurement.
{"material": "amorphous Al₂Hf₂O₇ on Ge", "family": "amorphous insulators on silicon, germanium and other cubic channels", "design": {"channel": "Ge", "host": "Hf", "guest": "Al", "share": 0.5, "nitrogen": 0}, "what": "one periodic stack of amorphous Al₂Hf₂O₇ and Ge(001), with two interfaces", "formula": "Al24Hf24Ge88O100", "method": "A stack is periodic, with two abrupt interfaces on Ge(001), and has no native oxide, interlayer, hydrogen or fixed charge. The insulator has just enough extra anions to take the electrons of the faces' cut bonds. The insulator was melted and quenched between the faces by the learned potential PET-MAD, with every mass set to 25 u, under restraints that keep the channel whole, its back bonds free of anions, the anions apart and the film unpolarised. Then r²SCAN relaxed it for up to about eight steps at one k-point, with the channel's inner planes held, and lined up the two sides by the potentials at their atoms. The insulator's edges are medians over 6 cells of the glass alone, which PET-MAD quenched and r²SCAN relaxed. They are from PBE0 with 1/ε∞ of exact exchange, in one snapshot of PET-MAD's zero-point and 300 K vibrations. The channel's edges are HSE06's at r²SCAN's lattice, with the valence edge raised as spin–orbit coupling raises r²SCAN's. The code is our DFT code, but for the channel's lattice and spin–orbit shift and the glass's ε∞, which are VASP's.", "check_against_measurements": {"summary": "This method failed its check, against internal photoemission from one group on 12 channels and photoemission from seven groups on silicon. Between channels, a change in the insulator's conduction edge over the channel's valence edge was 0.68 eV off (root mean square), where 0.5 was allowed and predicting no change gives 0.70. A change of insulator was 0.69 eV off for electrons, against 0.64, and 0.87 for holes, against 0.92. Without silica, both were about twice as far off as predicting no change. Against internal photoemission, the conduction edges of insulators other than silica lay 0.5 eV too low on silicon, on average, and 0.5 eV too high on germanium. Barriers for holes were 0.7 eV too high on average, and Al₂O₃'s and HfO₂'s on silicon 0.9 to 2.3 eV too high. Nine of the alloy channels weren't compared, SiGe among them. The channel's gap, which the barrier for electrons subtracts, is unchecked, as are the density, the permittivity and the bonds.", "properties": {}}, "caveats": ["The potential feels no long-range field, and it sets where the ions near the interface end up, and so the interface's dipole. Melting eight pairs again in r²SCAN moved their mean barriers by up to 0.7 eV, and the standard errors leave that out.", "A stack has a gap if r²SCAN gives it over 0.3 eV at its one k-point. The others are averaged in, and the mean is unsound if they are the majority.", "By our own rule, a cell is partly crystallised if its cations' strongest Bragg peak is over half a perfect crystal's. Glassy ones have 0.15 to 0.4 of it, and some lie between.", "The hybrid's gaps of these glasses can miss those of real films by about 2 eV either way. Silica's is 9.9 eV against a measured 8.9 (Afanas'ev and Stesmans, 2000)."], "against_photoemission": "This very pair wasn't compared. In the check's Al₂O₃ on Ge, the insulator's conduction edge over the channel's valence edge is 0.58 eV above one group's measured value, and the barrier for holes is 0.48 eV above what follows from that group's gap of the insulator. In the check's HfO₂ on Ge, the insulator's conduction edge over the channel's valence edge is 0.52 eV above one group's measured value, and the barrier for holes is within 0.1 eV of what follows from that group's gap of the insulator. In the check's Hf₂La₂O₇ on Ge, the insulator's conduction edge over the channel's valence edge is 0.71 eV above one group's measured value, and the barrier for holes is 0.65 eV below what follows from that group's gap of the insulator. This design may miss by another amount.", "this_stack": {"electron_barrier_ev": 3.211, "hole_barrier_ev": 2.813, "r2scan_gap_at_one_k_point_ev": 0.858}, "mean_of_all_stacks": {"electron_barrier_ev": 3.078, "hole_barrier_ev": 2.946, "percent_with_a_gap": 90.0}, "partly_crystallised": false, "strongest_bragg_peak_of_the_cations": 0.322, "mean_atom_of_the_channel_faces": {"bonds_to_insulator_anions": 2.062, "bonds_to_insulator_cations": 0.0, "bonds_along_the_face": 0.0, "share_with_under_four_bonds": 0.0}, "largest_force_left_ev_angstrom": 0.136, "quench_ps": 13.8, "structure_from_learned_potential": {"lattice_angstrom": [[11.361, 0.0, 0.0], [0.0, 11.361, 0.0], [0.0, 0.0, 30.003]], "sites_fractional": [["Ge", 0.9838, 0.9985, 0.4633], ["Ge", 0.2561, 0.2673, 0.4853], ["Ge", 0.9902, 0.4832, 0.4819], ["Ge", 0.2836, 0.7766, 0.4849], ["Ge", 0.5031, 0.9885, 0.4723], ["Ge", 0.7843, 0.2756, 0.462], ["Ge", 0.4858, 0.4897, 0.4784], ["Ge", 0.7939, 0.7794, 0.4695], ["Ge", 0.1283, 0.3814, 0.4312], ["Ge", 0.3775, 0.1317, 0.432], ["Ge", 0.1377, 0.8745, 0.4308], ["Ge", 0.3747, 0.6311, 0.4319], ["Ge", 0.625, 0.3866, 0.4277], ["Ge", 0.876, 0.1293, 0.414], ["Ge", 0.637, 0.8765, 0.4252], ["Ge", 0.894, 0.6255, 0.4277], ["Ge", 0.0121, 0.2584, 0.3775], ["Ge", 0.2542, 0.005, 0.3818], ["Ge", 0.0125, 0.7536, 0.3801], ["Ge", 0.2539, 0.5046, 0.382], ["Ge", 0.5021, 0.2535, 0.3813], ["Ge", 0.7472, 0.9998, 0.3749], ["Ge", 0.5034, 0.7491, 0.3813], ["Ge", 0.755, 0.5079, 0.3805], ["Ge", 0.125, 0.125, 0.3313], ["Ge", 0.375, 0.375, 0.3313], ["Ge", 0.125, 0.625, 0.3313], ["Ge", 0.375, 0.875, 0.3313], ["Ge", 0.625, 0.125, 0.3313], ["Ge", 0.875, 0.375, 0.3313], ["Ge", 0.625, 0.625, 0.3313], ["Ge", 0.875, 0.875, 0.3313], ["Ge", 0.0, 0.0, 0.284], ["Ge", 0.25, 0.25, 0.284], ["Ge", 0.0, 0.5, 0.284], ["Ge", 0.25, 0.75, 0.284], ["Ge", 0.5, 0.0, 0.284], ["Ge", 0.75, 0.25, 0.284], ["Ge", 0.5, 0.5, 0.284], ["Ge", 0.75, 0.75, 0.284], ["Ge", 0.125, 0.375, 0.2367], ["Ge", 0.375, 0.125, 0.2367], ["Ge", 0.125, 0.875, 0.2367], ["Ge", 0.375, 0.625, 0.2367], ["Ge", 0.625, 0.375, 0.2367], ["Ge", 0.875, 0.125, 0.2367], ["Ge", 0.625, 0.875, 0.2367], ["Ge", 0.875, 0.625, 0.2367], ["Ge", 0.0, 0.25, 0.1893], ["Ge", 0.25, 0.0, 0.1893], ["Ge", 0.0, 0.75, 0.1893], ["Ge", 0.25, 0.5, 0.1893], ["Ge", 0.5, 0.25, 0.1893], ["Ge", 0.75, 0.0, 0.1893], ["Ge", 0.5, 0.75, 0.1893], ["Ge", 0.75, 0.5, 0.1893], ["Ge", 0.125, 0.125, 0.142], ["Ge", 0.375, 0.375, 0.142], ["Ge", 0.125, 0.625, 0.142], ["Ge", 0.375, 0.875, 0.142], ["Ge", 0.625, 0.125, 0.142], ["Ge", 0.875, 0.375, 0.142], ["Ge", 0.625, 0.625, 0.142], ["Ge", 0.875, 0.875, 0.142], ["Ge", 0.9953, 0.001, 0.0923], ["Ge", 0.2414, 0.2623, 0.0993], ["Ge", 0.9946, 0.5094, 0.0912], ["Ge", 0.2522, 0.7526, 0.093], ["Ge", 0.5007, 0.0, 0.0939], ["Ge", 0.7516, 0.2465, 0.093], ["Ge", 0.4965, 0.5056, 0.0942], ["Ge", 0.7524, 0.7515, 0.0928], ["Ge", 0.1304, 0.3856, 0.0484], ["Ge", 0.3746, 0.1463, 0.0574], ["Ge", 0.1371, 0.8879, 0.0464], ["Ge", 0.3771, 0.6327, 0.0434], ["Ge", 0.632, 0.3856, 0.0503], ["Ge", 0.8603, 0.1127, 0.0412], ["Ge", 0.6224, 0.8703, 0.0455], ["Ge", 0.8809, 0.6441, 0.0393], ["Ge", 0.012, 0.2405, 0.0092], ["Ge", 0.2525, 0.0412, 0.0066], ["Ge", 0.031, 0.7687, 0.9923], ["Ge", 0.2524, 0.5085, 0.9957], ["Ge", 0.4745, 0.2885, 0.01], ["Ge", 0.7244, 0.9849, 0.9865], ["Ge", 0.5306, 0.7248, 0.9955], ["Ge", 0.7392, 0.5126, 0.9979], ["Hf", 0.6609, 0.1357, 0.5603], ["O", 0.9484, 0.3349, 0.9713], ["O", 0.6256, 0.609, 0.9743], ["Hf", 0.3125, 0.0607, 0.8486], ["Hf", 0.3907, 0.7654, 0.6962], ["Al", 0.0377, 0.3653, 0.6844], ["O", 0.6977, 0.7109, 0.8903], ["Hf", 0.1772, 0.5675, 0.7646], ["Al", 0.0774, 0.586, 0.9253], ["O", 0.7381, 0.6855, 0.5093], ["O", 0.4605, 0.1936, 0.7204], ["Al", 0.4693, 0.5542, 0.6296], ["O", 0.8675, 0.17, 0.7786], ["O", 0.1656, 0.3418, 0.6398], ["Hf", 0.8791, 0.8066, 0.8984], ["O", 0.3944, 0.94, 0.5936], ["Hf", 0.5582, 0.8858, 0.6244], ["O", 0.2387, 0.6806, 0.712], ["Al", 0.8768, 0.3371, 0.7845], ["O", 0.9276, 0.6413, 0.9118], ["Hf", 0.8566, 0.1276, 0.6332], ["O", 0.024, 0.0993, 0.505], ["Al", 0.3625, 0.8009, 0.8054], ["Hf", 0.4179, 0.3141, 0.5651], ["O", 0.7773, 0.1814, 0.5085], ["Al", 0.4252, 0.4918, 0.7246], ["Al", 0.5882, 0.2673, 0.7503], ["O", 0.4454, 0.9828, 0.8866], ["O", 0.0057, 0.1894, 0.6732], ["O", 0.9614, 0.3247, 0.7344], ["O", 0.033, 0.4536, 0.8985], ["Hf", 0.939, 0.545, 0.8449], ["O", 0.8425, 0.0557, 0.567], ["O", 0.7483, 0.4421, 0.9459], ["O", 0.0304, 0.2161, 0.8949], ["Al", 0.2562, 0.4635, 0.632], ["O", 0.5676, 0.2739, 0.5403], ["O", 0.4043, 0.8584, 0.7537], ["Al", 0.7097, 0.8229, 0.7291], ["Hf", 0.6831, 0.515, 0.7612], ["O", 0.5126, 0.8085, 0.9486], ["O", 0.0735, 0.5083, 0.7131], ["O", 0.9481, 0.3425, 0.8362], ["O", 0.7951, 0.466, 0.8687], ["O", 0.1634, 0.5797, 0.621], ["O", 0.644, 0.116, 0.7528], ["Al", 0.3603, 0.0622, 0.6305], ["O", 0.2242, 0.2086, 0.8212], ["O", 0.4184, 0.9783, 0.6762], ["Hf", 0.3928, 0.365, 0.9127], ["O", 0.3753, 0.3772, 0.4972], ["O", 0.7204, 0.6928, 0.7602], ["O", 0.2098, 0.1843, 0.7231], ["O", 0.61, 0.5011, 0.6195], ["Hf", 0.8827, 0.3279, 0.9082], ["O", 0.1838, 0.0153, 0.8955], ["Hf", 0.4979, 0.0168, 0.7373], ["Al", 0.4705, 0.0894, 0.9307], ["O", 0.7749, 0.5267, 0.6977], ["Al", 0.443, 0.8337, 0.899], ["O", 0.9013, 0.3526, 0.4919], ["Hf", 0.6425, 0.5353, 0.8969], ["Hf", 0.9874, 0.5784, 0.5961], ["O", 0.125, 0.1305, 0.9822], ["O", 0.9484, 0.7359, 0.574], ["O", 0.0371, 0.5162, 0.5356], ["O", 0.9453, 0.4343, 0.6427], ["O", 0.0, 0.6817, 0.6615], ["O", 0.7855, 0.2611, 0.6799], ["Al", 0.1539, 0.6945, 0.662], ["O", 0.8834, 0.9197, 0.7763], ["O", 0.6234, 0.5751, 0.8234], ["O", 0.0191, 0.8605, 0.8551], ["O", 0.565, 0.37, 0.8838], ["O", 0.2718, 0.7442, 0.541], ["O", 0.65, 0.035, 0.617], ["Hf", 0.9645, 0.9049, 0.5698], ["O", 0.3038, 0.4311, 0.7539], ["O", 0.2589, 0.8934, 0.8316], ["O", 0.3954, 0.8843, 0.4866], ["O", 0.2469, 0.8028, 0.6411], ["O", 0.5961, 0.8594, 0.6912], ["O", 0.3529, 0.0297, 0.9635], ["Al", 0.1418, 0.1448, 0.9231], ["O", 0.1318, 0.9234, 0.5682], ["O", 0.7705, 0.9424, 0.8611], ["O", 0.0417, 0.8339, 0.938], ["O", 0.7629, 0.2596, 0.5978], ["Al", 0.1599, 0.8492, 0.8843], ["O", 0.239, 0.2644, 0.9141], ["O", 0.3801, 0.4004, 0.9842], ["O", 0.2945, 0.4293, 0.8599], ["O", 0.8665, 0.5112, 0.7796], ["Hf", 0.1323, 0.3348, 0.8578], ["O", 0.8582, 0.7192, 0.8323], ["O", 0.5433, 0.5389, 0.5289], ["O", 0.8141, 0.5295, 0.5871], ["O", 0.6592, 0.1344, 0.8458], ["Al", 0.7213, 0.0657, 0.8939], ["O", 0.373, 0.469, 0.5917], ["Al", 0.9642, 0.8117, 0.8029], ["Hf", 0.3267, 0.2416, 0.7642], ["Al", 0.1488, 0.2203, 0.6005], ["Al", 0.5536, 0.2481, 0.8482], ["O", 0.8945, 0.8893, 0.4958], ["Al", 0.8862, 0.1902, 0.7198], ["Hf", 0.6662, 0.7476, 0.8259], ["O", 0.0781, 0.9605, 0.7056], ["O", 0.2081, 0.1013, 0.6336], ["Hf", 0.7622, 0.0376, 0.7968], ["O", 0.2376, 0.5175, 0.9366], ["O", 0.8389, 0.0495, 0.6976], ["Hf", 0.9176, 0.6261, 0.7181], ["O", 0.8034, 0.1791, 0.9146], ["O", 0.3006, 0.7766, 0.9039], ["O", 0.8477, 0.7981, 0.7031], ["O", 0.2983, 0.658, 0.8073], ["O", 0.2424, 0.2521, 0.5487], ["Al", 0.2623, 0.8506, 0.5848], ["O", 0.1326, 0.6617, 0.8774], ["O", 0.7192, 0.3425, 0.7752], ["Hf", 0.6746, 0.6184, 0.5645], ["O", 0.1007, 0.4852, 0.8142], ["O", 0.494, 0.2316, 0.9562], ["O", 0.5587, 0.4148, 0.7263], ["O", 0.4318, 0.1906, 0.8801], ["O", 0.6439, 0.901, 0.7765], ["O", 0.4757, 0.6361, 0.7295], ["O", 0.1005, 0.6286, 0.9826], ["O", 0.5749, 0.0233, 0.5214], ["O", 0.4865, 0.7808, 0.8434], ["O", 0.0007, 0.2083, 0.5857], ["O", 0.4215, 0.1928, 0.6101], ["O", 0.4577, 0.5537, 0.9048], ["O", 0.3704, 0.4944, 0.6702], ["O", 0.6525, 0.7745, 0.5902], ["Hf", 0.7671, 0.4099, 0.6412], ["Al", 0.9346, 0.9255, 0.6918], ["Hf", 0.3043, 0.6067, 0.8742], ["O", 0.4927, 0.2877, 0.7976], ["Al", 0.9187, 0.1744, 0.5377], ["O", 0.9344, 0.9542, 0.6322], ["O", 0.6256, 0.038, 0.9413], ["O", 0.8148, 0.8988, 0.9526], ["Al", 0.1314, 0.0937, 0.6874], ["O", 0.029, 0.6976, 0.7686], ["O", 0.4646, 0.7081, 0.637], ["O", 0.3898, 0.0705, 0.7876]]}, "structure_after_r2scan": {"lattice_angstrom": [[11.361, 0.0, 0.0], [0.0, 11.361, 0.0], [0.0, 0.0, 30.003]], "sites_fractional": [["Ge", 0.972, 0.9779, 0.4638], ["Ge", 0.2603, 0.2662, 0.4816], ["Ge", 0.9846, 0.4836, 0.4774], ["Ge", 0.2811, 0.7709, 0.4828], ["Ge", 0.4945, 0.9808, 0.4707], ["Ge", 0.7781, 0.2696, 0.4624], ["Ge", 0.4869, 0.4857, 0.4768], ["Ge", 0.7775, 0.7622, 0.4672], ["Ge", 0.125, 0.3771, 0.4308], ["Ge", 0.3772, 0.1285, 0.4313], ["Ge", 0.1317, 0.8662, 0.4306], ["Ge", 0.3761, 0.628, 0.4313], ["Ge", 0.622, 0.3797, 0.4274], ["Ge", 0.8735, 0.1226, 0.4165], ["Ge", 0.6289, 0.8708, 0.4243], ["Ge", 0.8881, 0.6231, 0.4247], ["Ge", 0.0078, 0.2529, 0.3777], ["Ge", 0.2504, 0.0013, 0.3819], ["Ge", 0.0082, 0.7512, 0.3784], ["Ge", 0.2522, 0.5013, 0.3814], ["Ge", 0.499, 0.2511, 0.3801], ["Ge", 0.7443, 0.9965, 0.3752], ["Ge", 0.4999, 0.746, 0.3792], ["Ge", 0.751, 0.5025, 0.3793], ["Ge", 0.125, 0.125, 0.3313], ["Ge", 0.375, 0.375, 0.3313], ["Ge", 0.125, 0.625, 0.3313], ["Ge", 0.375, 0.875, 0.3313], ["Ge", 0.625, 0.125, 0.3313], ["Ge", 0.875, 0.375, 0.3313], ["Ge", 0.625, 0.625, 0.3313], ["Ge", 0.875, 0.875, 0.3313], ["Ge", 0.0, 0.0, 0.284], ["Ge", 0.25, 0.25, 0.284], ["Ge", 0.0, 0.5, 0.284], ["Ge", 0.25, 0.75, 0.284], ["Ge", 0.5, 0.0, 0.284], ["Ge", 0.75, 0.25, 0.284], ["Ge", 0.5, 0.5, 0.284], ["Ge", 0.75, 0.75, 0.284], ["Ge", 0.125, 0.375, 0.2367], ["Ge", 0.375, 0.125, 0.2367], ["Ge", 0.125, 0.875, 0.2367], ["Ge", 0.375, 0.625, 0.2367], ["Ge", 0.625, 0.375, 0.2367], ["Ge", 0.875, 0.125, 0.2367], ["Ge", 0.625, 0.875, 0.2367], ["Ge", 0.875, 0.625, 0.2367], ["Ge", 0.0, 0.25, 0.1893], ["Ge", 0.25, 0.0, 0.1893], ["Ge", 0.0, 0.75, 0.1893], ["Ge", 0.25, 0.5, 0.1893], ["Ge", 0.5, 0.25, 0.1893], ["Ge", 0.75, 0.0, 0.1893], ["Ge", 0.5, 0.75, 0.1893], ["Ge", 0.75, 0.5, 0.1893], ["Ge", 0.125, 0.125, 0.142], ["Ge", 0.375, 0.375, 0.142], ["Ge", 0.125, 0.625, 0.142], ["Ge", 0.375, 0.875, 0.142], ["Ge", 0.625, 0.125, 0.142], ["Ge", 0.875, 0.375, 0.142], ["Ge", 0.625, 0.625, 0.142], ["Ge", 0.875, 0.875, 0.142], ["Ge", 0.9936, 0.9992, 0.0921], ["Ge", 0.2411, 0.2618, 0.0993], ["Ge", 0.9934, 0.5083, 0.0915], ["Ge", 0.2507, 0.7517, 0.0933], ["Ge", 0.498, 0.0004, 0.0949], ["Ge", 0.7513, 0.2439, 0.0931], ["Ge", 0.4953, 0.5031, 0.0942], ["Ge", 0.7507, 0.7511, 0.0926], ["Ge", 0.1232, 0.3788, 0.0479], ["Ge", 0.3686, 0.1401, 0.0568], ["Ge", 0.1297, 0.8798, 0.0455], ["Ge", 0.3679, 0.6245, 0.0435], ["Ge", 0.625, 0.3764, 0.0498], ["Ge", 0.8538, 0.1053, 0.0407], ["Ge", 0.6117, 0.8645, 0.0465], ["Ge", 0.8737, 0.6375, 0.0385], ["Ge", 0.0046, 0.2327, 0.0095], ["Ge", 0.2434, 0.0344, 0.0071], ["Ge", 0.0239, 0.7561, 0.9918], ["Ge", 0.2438, 0.4991, 0.9957], ["Ge", 0.4677, 0.2791, 0.0089], ["Ge", 0.7143, 0.9704, 0.9871], ["Ge", 0.519, 0.718, 0.9967], ["Ge", 0.7279, 0.5071, 0.9986], ["Hf", 0.6452, 0.1299, 0.5578], ["O", 0.9421, 0.3266, 0.9711], ["O", 0.6138, 0.6026, 0.9764], ["Hf", 0.2999, 0.0455, 0.8473], ["Hf", 0.3687, 0.7418, 0.6978], ["Al", 0.0285, 0.3403, 0.682], ["O", 0.6813, 0.6977, 0.8902], ["Hf", 0.1651, 0.5453, 0.7639], ["Al", 0.065, 0.5704, 0.9247], ["O", 0.72, 0.6688, 0.5072], ["O", 0.4535, 0.1755, 0.7193], ["Al", 0.4637, 0.54, 0.631], ["O", 0.8592, 0.1479, 0.7779], ["O", 0.1625, 0.3247, 0.6385], ["Hf", 0.8642, 0.7903, 0.8987], ["O", 0.3923, 0.9173, 0.593], ["Hf", 0.5532, 0.862, 0.6294], ["O", 0.2143, 0.6656, 0.7119], ["Al", 0.8651, 0.3169, 0.7833], ["O", 0.9158, 0.6264, 0.913], ["Hf", 0.7982, 0.0872, 0.6377], ["O", 0.0069, 0.0485, 0.514], ["Al", 0.3459, 0.7848, 0.8041], ["Hf", 0.4224, 0.3094, 0.5603], ["O", 0.778, 0.1818, 0.5113], ["Al", 0.4126, 0.473, 0.7254], ["Al", 0.578, 0.2505, 0.7498], ["O", 0.4324, 0.9677, 0.8863], ["O", 0.9988, 0.1709, 0.6715], ["O", 0.9509, 0.3053, 0.7334], ["O", 0.0215, 0.438, 0.8976], ["Hf", 0.9268, 0.5284, 0.8437], ["O", 0.8285, 0.0477, 0.5698], ["O", 0.7356, 0.4334, 0.9471], ["O", 0.017, 0.2014, 0.8951], ["Al", 0.2484, 0.4486, 0.6311], ["O", 0.5647, 0.2656, 0.5298], ["O", 0.3884, 0.8425, 0.7521], ["Al", 0.7213, 0.8203, 0.7356], ["Hf", 0.6736, 0.4993, 0.761], ["O", 0.4954, 0.7973, 0.9492], ["O", 0.0641, 0.487, 0.7114], ["O", 0.9334, 0.3253, 0.8358], ["O", 0.7838, 0.4516, 0.8693], ["O", 0.1525, 0.5603, 0.618], ["O", 0.6329, 0.0996, 0.7545], ["Al", 0.3658, 0.0484, 0.6255], ["O", 0.2133, 0.1934, 0.82], ["O", 0.4173, 0.9644, 0.6735], ["Hf", 0.3782, 0.3522, 0.9125], ["O", 0.3722, 0.3782, 0.4947], ["O", 0.702, 0.6797, 0.7605], ["O", 0.2031, 0.1586, 0.7202], ["O", 0.6024, 0.4845, 0.62], ["Hf", 0.8715, 0.3152, 0.9087], ["O", 0.1696, 0.0009, 0.8944], ["Hf", 0.4918, 0.9963, 0.7364], ["Al", 0.4579, 0.0758, 0.93], ["O", 0.7634, 0.5077, 0.6978], ["Al", 0.4253, 0.8191, 0.8993], ["O", 0.8832, 0.3663, 0.4859], ["Hf", 0.6296, 0.5203, 0.8965], ["Hf", 0.9755, 0.5631, 0.593], ["O", 0.1149, 0.1208, 0.9824], ["O", 0.9314, 0.7206, 0.5713], ["O", 0.0295, 0.5137, 0.5316], ["O", 0.9343, 0.4147, 0.6425], ["O", 0.9889, 0.662, 0.6577], ["O", 0.7706, 0.234, 0.6823], ["Al", 0.1416, 0.6739, 0.6591], ["O", 0.847, 0.8869, 0.7763], ["O", 0.6095, 0.5568, 0.8237], ["O", 0.0035, 0.8414, 0.8532], ["O", 0.5509, 0.3563, 0.8836], ["O", 0.2737, 0.7312, 0.5386], ["O", 0.6405, 0.0201, 0.6187], ["Hf", 0.9538, 0.8904, 0.5673], ["O", 0.2909, 0.4095, 0.7531], ["O", 0.2441, 0.878, 0.8306], ["O", 0.3684, 0.8997, 0.4858], ["O", 0.246, 0.7735, 0.6397], ["O", 0.609, 0.8632, 0.695], ["O", 0.3391, 0.0193, 0.9628], ["Al", 0.1294, 0.13, 0.9228], ["O", 0.1211, 0.895, 0.5733], ["O", 0.7654, 0.9361, 0.8641], ["O", 0.03, 0.8203, 0.9372], ["O", 0.7365, 0.2415, 0.6015], ["Al", 0.1447, 0.8356, 0.8828], ["O", 0.2256, 0.2501, 0.9134], ["O", 0.3716, 0.39, 0.9843], ["O", 0.2806, 0.4168, 0.8596], ["O", 0.8538, 0.4924, 0.7789], ["Hf", 0.1196, 0.3181, 0.8568], ["O", 0.841, 0.699, 0.8333], ["O", 0.5353, 0.5199, 0.5308], ["O", 0.8054, 0.5079, 0.5862], ["O", 0.6479, 0.1243, 0.8479], ["Al", 0.7111, 0.0567, 0.8959], ["O", 0.3693, 0.4544, 0.5929], ["Al", 0.944, 0.7878, 0.8024], ["Hf", 0.316, 0.2193, 0.7621], ["Al", 0.151, 0.2127, 0.5951], ["Al", 0.5388, 0.2351, 0.8478], ["O", 0.8779, 0.8683, 0.4936], ["Al", 0.8844, 0.1668, 0.7185], ["Hf", 0.6464, 0.7295, 0.8253], ["O", 0.0755, 0.9384, 0.6961], ["O", 0.2139, 0.0938, 0.6282], ["Hf", 0.746, 0.0257, 0.7996], ["O", 0.2269, 0.5012, 0.9366], ["O", 0.8346, 0.0204, 0.7006], ["Hf", 0.9107, 0.6012, 0.7154], ["O", 0.791, 0.1681, 0.919], ["O", 0.2826, 0.7631, 0.9043], ["O", 0.8481, 0.7735, 0.7041], ["O", 0.2806, 0.6424, 0.806], ["O", 0.2525, 0.2417, 0.5443], ["Al", 0.259, 0.8304, 0.5845], ["O", 0.1194, 0.6431, 0.8763], ["O", 0.7072, 0.3249, 0.7756], ["Hf", 0.6697, 0.6021, 0.5643], ["O", 0.0869, 0.4651, 0.8131], ["O", 0.482, 0.2184, 0.9556], ["O", 0.5475, 0.3995, 0.7262], ["O", 0.4181, 0.1761, 0.8796], ["O", 0.6245, 0.8876, 0.7815], ["O", 0.452, 0.6187, 0.7333], ["O", 0.093, 0.6157, 0.9818], ["O", 0.5729, 0.009, 0.5193], ["O", 0.4651, 0.7596, 0.844], ["O", 0.0129, 0.2229, 0.5736], ["O", 0.4417, 0.1687, 0.599], ["O", 0.4444, 0.5402, 0.9051], ["O", 0.358, 0.4871, 0.6708], ["O", 0.6474, 0.7556, 0.5925], ["Hf", 0.7587, 0.3889, 0.6417], ["Al", 0.9315, 0.8982, 0.6865], ["Hf", 0.2926, 0.5935, 0.8731], ["O", 0.48, 0.2706, 0.7966], ["Al", 0.9141, 0.153, 0.5407], ["O", 0.9041, 0.9284, 0.6297], ["O", 0.6139, 0.0239, 0.9424], ["O", 0.8034, 0.8787, 0.9552], ["Al", 0.1262, 0.0769, 0.6809], ["O", 0.012, 0.6742, 0.7692], ["O", 0.4667, 0.6935, 0.6424], ["O", 0.3801, 0.0521, 0.7871]]}, "definitions": "The barrier for holes is the channel's valence edge less the insulator's, and that for electrons is the insulator's conduction edge less the channel's. By our own rule, the glass's valence edge passes over one filled level for every 20 anions, which in oxides usually puts it 0.2 to 0.7 eV under the highest, and with nitrogen can put it further. Its conduction edge passes over up to as many empty levels that are spread over fewer than ten atoms.", "run_times": ["r²SCAN and HSE06 on the channel's crystal in our DFT code (8 atoms): 44 s on 16 vCPUs (Intel Xeon).", "melt, quench and vibrations of the glass with PET-MAD, 6 runs (110 atoms): 1,183 to 3,055 s each on 4 vCPUs (AMD EPYC, Intel Xeon).", "r²SCAN relaxation of the glass in our DFT code, 6 runs (110 atoms): 103 to 421 s each on 16 vCPUs (AMD EPYC, Intel Xeon).", "levels of the glass in our DFT code, once with HSE06 and twice with dielectric-dependent PBE0, 6 runs (110 atoms): 289 to 497 s each on 16 vCPUs (AMD EPYC).", "melt and quench of the insulator on the channel with PET-MAD, 10 runs (236 atoms): 533 to 1,463 s each on 16 vCPUs (AMD EPYC, Intel Xeon).", "r²SCAN relaxation of the stack in our DFT code, 10 runs (236 atoms): 237 to 532 s each on 16 vCPUs (AMD EPYC, Intel Xeon)."]}